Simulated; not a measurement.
{"formula": "BaZnSnS4", "space_group": "Fdd2", "property": "point defect", "of": {"defect": "Sb on Sn's site", "site": ["Sn", "16b", 0.1132, 0.3757, 0.752]}, "method": {"name": "r²SCAN+rVV10 supercell at one k-point, searched from several starting structures in PBEsol, corrected for its size, and set against HSE06's band edges", "program": "VASP 6.6.1, with our DFT code for the band edges and the permittivity, and pydefect 0.10.1 for the correction"}, "notes": ["Charges from +1 to −1 were calculated, in a supercell of 56 atoms whose images lie 12.4 Å apart. There, at one mean-value k-point, away from Γ, VASP relaxed twelve defect structures with PBEsol, and then, with r²SCAN+rVV10, the best at each charge that the defect held. A relaxation stops, often at its first step in the second functional, once it is predicted to gain under 4 meV more in the first or 8 meV in the second, and that gain is counted. One that runs out of steps may have up to 50 meV left. The size correction (after Kumagai and Oba) uses a static permittivity of 7.5 to 9.1 by axis. Of two sites it is on the one that is lowest at a charge of +1, by 0.03 eV in PBEsol. Its other charges were started only there, and on another site its levels may differ.", "The remaining notes are on the crystal's structure and ground state.", "The gap in r²SCAN+rVV10 is typically 20 to 30% too narrow, by our tests."], "caution": "Some of these results are doubtful; see the notes after them.", "values": {"host_band_gap_eV": 3.42, "stable_charges": [1, 0, -1], "transition_levels": [{"charges": "+1/0", "above_valence_band_eV": 1.82, "below_conduction_band_eV": 1.6}, {"charges": "0/-1", "above_valence_band_eV": 2.14, "below_conduction_band_eV": 1.28}], "formation_energy_with_fermi_level_at_valence_band_top_eV": {"+1": -0.86, "0": 0.95, "-1": 3.09}, "formation_energy_with_fermi_level_in_mid_gap_eV": 0.84, "growth_for_these_energies": {"favours_the_defect": "most", "chemical_potentials_from_elements_at_0_K_eV": {"Sb": -0.9, "Sn": -1.58}, "in_equilibrium_with": ["the phases into which the crystal would decompose, in its place", "solid BaSnS₃ from the Materials Project", "solid BaSb₂S₄ from the Materials Project", "solid Ba₂SnS₅ (structure by analogy)"]}, "unpaired_electrons": {"+1": 0, "0": 1, "-1": 0}, "capture_of_a_carrier": {"charge_before": 0, "captures": "hole", "zero_phonon_line_eV": 1.82, "relaxation_energy_eV": 0.7, "mean_phonon_energy_meV": 29, "huang_rhys_factor": 24.2, "classical_barrier_to_nonradiative_capture_eV": 0.45, "emission_peak_if_radiative_eV": 1.12, "emission_width_at_300_K_eV": 0.47}}, "structure": {"cell": {"a": 21.391, "b": 21.868, "c": 12.689}, "sites": [["Ba", "8a", 0, 0, 0.0034], ["Ba", "8a", 0, 0, 0.5], ["Ba", "16b", 0.001, 0.2482, 0.0019], ["Zn", "16b", 0.0723, 0.1253, 0.2143], ["Zn", "16b", 0.1115, 0.1246, 0.7501], ["Sn", "16b", 0.0701, 0.375, 0.2917], ["Sn", "16b", 0.1132, 0.3757, 0.752], ["S", "16b", 0.0277, 0.3759, 0.6327], ["S", "16b", 0.0327, 0.124, 0.8718], ["S", "16b", 0.0457, 0.1261, 0.3886], ["S", "16b", 0.0482, 0.3742, 0.1083], ["S", "16b", 0.1248, 0.4573, 0.3776], ["S", "16b", 0.1263, 0.4569, 0.8791], ["S", "16b", 0.125, 0.0431, 0.1294], ["S", "16b", 0.1245, 0.0432, 0.6266]], "relaxed_in": "r²SCAN+rVV10", "starting_structure": "a measured one from the Crystallography Open Database"}, "ground_state": {"method": "r²SCAN+rVV10", "program": "our DFT code", "energy_above_hull_meV_per_atom": 10, "magnetic_order": "none"}, "notes_on_the_results": {"notes": ["Aligned by the mean electrostatic potential, HSE06's valence-band top lies 0.41 eV below r²SCAN+rVV10's, and its conduction-band bottom 0.24 eV above r²SCAN+rVV10's, whose gap is 2.76 eV with the supercell's settings. These values leave out spin–orbit coupling, which narrows the ground state's gap by 0.02 eV. Unless it is said below, a deep level stays put while those edges move, so its depth changes by that edge's shift.", "At a charge of +1, it has 4 S at 2.34 to 2.38 Å, where Sn had 4 S at 2.37 to 2.42 Å. At a charge of 0, with one unpaired electron and 86% of the atoms' spin on three S and one Sb, it has 4 S at 2.46 to 2.51 Å, where Sn had 4 S at 2.37 to 2.42 Å. At a charge of −1, it has 3 S at 2.44 to 2.49 Å, where Sn had 4 S at 2.37 to 2.42 Å (of which 1 S is now 3.10 Å away), and one S atom has moved 0.9 Å away from the defect's site.", "These energies put the crystal 10 meV per atom above its competing phases of other formulas, which is within the functional's error, so it is taken as level with them, which narrows the chemical potentials' range or fixes them.", "At a charge of 0 the defect can capture a hole from the valence-band top, which frees 1.82 eV. The atoms then move, by 3.6 amu^½ Å in mass-weighted distance, and give 0.70 eV to phonons, so the emission peaks at 1.12 eV. Of that relaxation, 0.16 eV is the correction for the cell's size, mostly for the ions' polarisation beyond it. The motion and its forces are only those within the cell. By the forces that set off that motion, the phonons' mean energy is 29 meV, and so the Huang–Rhys factor is 24. That makes the band 0.33 eV wide at half its height in the cold, and 0.47 eV at 300 K. The two states' parabolas cross 0.45 eV up, which is the classical barrier to capture without light. Any error in HSE06's gap passes into these energies. Stiff modes rule the phonons' mean energy, so the Huang–Rhys factor is a lower bound. The hole is taken from its band's edge, though by this method it first traps itself in this crystal, by 0.15 eV, which would lower the zero-phonon line by as much. In our tests in GaN, this method's emission peaks were 0.15 to 0.9 eV too low.", "With the Fermi level less than 0.86 eV above the valence-band top, or less than 0.32 eV below the conduction-band bottom, its energy is below zero, so it would form until it had pushed the Fermi level back.", "Only the nearest neighbours are listed, so longer bonds may be left out. HSE06 often makes so wide a gap too narrow, by a few tenths of an eV or, in the widest, by over 2 eV, so levels may lie further from one edge or both than is given, and one just inside the true gap may be missed. The edges' error also passes into the formation energies of charged states, and of those with a shallow or localised carrier."], "on_the_method": {"known_error": "Twenty donors' levels were 0.15 eV from measured ones on average, but the seven deeper than 0.1 eV were 0.4 off and the worst 1.4; formation energies were 0.5 eV off for Schottky and Frenkel pairs, nearly all in halides, and a like calculation of neutral oxygen vacancies was 0.8 eV off."}}, "run_times": {"this_property": ["Our DFT code, r²SCAN single point, 2 runs (56 atoms): 15 s (2×2×2 k-mesh) and 43 s (3×3×3 k-mesh) on 16 vCPUs (AMD EPYC).", "Our DFT code, r²SCAN single point with band energies, 2 runs (56 atoms, 2×2×2 k-mesh): 27 s (bands at 4 k-points) and 60 s (bands at 35 k-points) on 16 vCPUs (AMD EPYC).", "Our DFT code, HSE06 single point with band energies (56 atoms, 4 k-points, bands at 1 k-point): 11 min on 32 vCPUs (Intel Xeon).", "Our DFT code, r²SCAN single point with band energies (56 atoms, 3×3×3 k-mesh, bands at 4 k-points): 83 s on 16 vCPUs (Intel Xeon).", "Our DFT code, r²SCAN DFPT Γ-point phonons, permittivity and Born charges with their ground state (56 atoms, 16 k-points, further k-points of its own for the field's response): 20 min on 16 vCPUs (Intel Xeon).", "pydefect, finite-size charge corrections, 13 runs: 2 to 4 s each on 4 vCPUs (AMD EPYC), summing to 28 s.", "Its runs, timed or not, include those on the perfect crystal, and any on an element, but not those behind its hull of competing phases."]}}